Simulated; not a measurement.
{"formula": "Y2TiIr4Ge3", "space_group": "P-4m2", "property": "Bader charges", "method": {"name": "r²SCAN, with Bader's analysis of the density", "program": "our DFT code", "known_error": "In our tests on over 100 crystals, our DFT code's and VASP's mean charges of an element differed by 0.01 e in the median, and by about 0.3 e at most, in perchlorates, where our DFT code's match a calculation with all the electrons."}, "notes": ["Sites are numbered by element in the order of the structure's list, and are given only where an element's atoms differ by 0.05 e or more.", "A Bader charge is not an oxidation state: in a salt it's usually smaller, and in an alloy it also counts how the atoms share the space.", "Our own script averages the atoms' charges, and gives any maximum of the density on a bond between two like atoms of a non-metal or metalloid to those atoms.", "Electrons between the atoms, as in an electride, count as an atom's unless the density has a maximum there.", "The values leave out spin–orbit coupling."], "values": {"mean_charges_e": {"Y": 1.81, "Ti": 1.43, "Ir": -1.36, "Ge": 0.13}, "charges_of_unlike_sites_e": {"Ir1": -0.91, "Ir2": -0.94, "Ir3": -1.8, "Ge1": 0.04, "Ge2": 0.18}, "mean_basin_volumes_Å3": {"Y": 15.0, "Ti": 10.4, "Ir": 23.2, "Ge": 15.2}}, "structure": {"cell": {"a": 4.082, "c": 10.714}, "sites": [["Y", "2g", 0, 0.5, 0.262], ["Ti", "1a", 0, 0, 0], ["Ir", "1c", 0.5, 0.5, 0.5], ["Ir", "1d", 0, 0, 0.5], ["Ir", "2g", 0, 0.5, 0.8576], ["Ge", "1b", 0.5, 0.5, 0], ["Ge", "2g", 0, 0.5, 0.6297]], "relaxed_in": "r²SCAN", "starting_structure": "a calculated one from the Alexandria database"}, "ground_state": {"method": "r²SCAN", "program": "our DFT code", "energy_above_hull_meV_per_atom": 35, "magnetic_order": "none"}, "run_times": {"this_property": ["Our DFT code, r²SCAN single point with Bader charges (10 atoms, 486 k-points): 45 s on 4 vCPUs (AMD EPYC)."]}}